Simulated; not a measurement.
{"formula": "Na2WO4", "space_group": "Fd-3m", "property": "spin–orbit splittings at the band edges", "method": {"name": "r²SCAN with spin–orbit coupling", "program": "dft", "known_error": "In our tests on 11 semiconductors with no atom heavier than tellurium, r²SCAN's split-off energies were typically 5% under the measured ones (in Carrier and Wei, arXiv:cond-mat/0403409), while its gaps are usually too narrow, and its spin splittings have had only one test against measurement (Sakano et al., arXiv:1205.3005)."}, "notes": ["The bands, and so the gap, were made self-consistent with spin–orbit coupling, with no atom moved.", "The crystal has an inversion, which with time reversal keeps every level twofold, so no band's spins are split.", "Coordinates of k are in the reciprocal axes of the conventional cell.", "The remaining notes are on the crystal's structure and ground state.", "In a wide-gap oxide of Ti, V, Nb, Ta, Mo or W, the gap in r²SCAN is typically 0 to 15% below the measured edge of absorption, by our tests."], "caution": "The crystal's structure or ground state is in some doubt; see the notes after the results.", "structure": {"origin_choice": 2, "cell": {"a": 9.089}, "sites": [["Na", "16c", 0, 0, 0], ["W", "8b", 0.375, 0.375, 0.375], ["O", "32e", 0.2617, 0.2617, 0.2617]], "relaxed_in": "r²SCAN", "starting_structure": "a measured one from the Crystallography Open Database"}, "values": {"r²SCAN_gap_without_the_coupling_eV": 5.71, "r²SCAN_gap_with_the_coupling_eV": 5.67, "valence_top_at": "near k = (0.17, 0, 0)", "conduction_bottom_at": "near k = (0.67, 0, 0)", "valence_spin_splitting_meV": 0, "valence_spin_splitting_coefficient_α_eV_Å": 0, "conduction_spin_splitting_meV": 0, "conduction_spin_splitting_coefficient_α_eV_Å": 0}, "ground_state": {"method": "r²SCAN", "program": "dft", "energy_above_hull_meV_per_atom": 0, "magnetic_order": "none"}, "notes_on_the_results": {"notes": ["Without the coupling, the valence edge at Γ is a threefold level. With it, the second pair of levels there lies under 1 meV lower than the first, and the third 16 meV lower. The closest fit to one threefold level has a split-off energy of 16 meV. That doesn't count as a value, since without the coupling another level lies only 115 meV beyond it, and may be among those pairs.", "Without the coupling, the conduction edge isn't a threefold level that lies clear of the other bands, so it gets no split-off energy.", "The remaining notes are on the crystal's structure and ground state.", "Learned potentials relaxed some other structures of this formula and put them higher, and DFT didn't calculate them, so one may still be lower."]}, "run_times": {"this_property": ["r²SCAN+SOC single point with band energies (14 atoms, 4×4×4 k-mesh, with a search for the band edges over many further k-points): 6 s on 16 vCPUs (AMD EPYC)."]}}